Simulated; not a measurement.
{"film": "amorphous In–Ga–Zn oxide (In:Ga:Zn = 3:1:1)", "defect": "one added H", "series": "Added H atoms in amorphous In–Ga–Zn oxide (In:Ga:Zn = 3:1:1), from site to site", "method": "Plane-wave PAW DFT in our DFT code, at the one k-point (¼, ¼, ¼) and at the film's own fixed lattice. r²SCAN found the structures, with the middle of a smooth cutoff at 330 eV in the searches and then at 540 eV. HSE06, DD-PBE0 and HISS are single points at those structures, at 510 eV. DD-PBE0 has 1/ε∞ = 0.26 of exact exchange, by the film's calculated ε∞, and HISS is a double range-separated hybrid. An even number of electrons was relaxed without spin, and then tested for a lower magnetic state in r²SCAN, but in the hybrids only at saddles with a narrow gap. \"HSE06, relaxed\" is no single point, but has each structure converged again in HSE06. At each charge DFT relaxed starting structures about the site, and for a full shell that stayed there a learned potential proposed more. The lowest form at the site was taken, which needn't be the lowest in the cell. Where hops were searched, it then settled, step by step, into any lower minimum that it reaches with its electrons kept, either over less than 0.2 eV or, if that minimum is no hop away, by a way no higher than its lowest hop. Values are for the settled form unless they say otherwise. H was searched throughout one sphere, of radius 3.5 Å about an O, so its forms lie at different places. At +1 it's a hydroxyl. At −1 it was searched as H⁻ on metal, and separately as a hydroxyl beside two electrons that metals trap within 4.2 Å of the H, and a level takes the lower of those in each method unless it says otherwise. That second search mostly began by drawing two metals together as the O between them made way. It had no learned potential, hops or settling, so how fast its form arises is unknown, and charge 0 wasn't started from it. A formation energy has the Fermi level at the conduction edge, counts O from ½O₂ and H from ½H₂ at rest, and has Kumagai and Oba's correction for a charge's images. A level (q/q′) is the Fermi level at which those charges tie. Levels are counted from the same method's conduction edge in the perfect cell, with its atoms at rest, so a negative one is in the gap and a positive one in the band. That edge is at Γ, from a 2×2×2 mesh. Electrons that spread over more than a quarter of the atoms are the band's, and give no value. Atoms' shares and charges, lengths and harmonic wavenumbers are r²SCAN's. A free energy adds the ideal gas and three modes for each atom that comes or goes, and no other change in the film's vibrations or edges. To see whether the glass itself had relaxed, each full shell's form was undone, with any missing O put back in the best of up to 25 holes. A form one hop away wasn't, and may include such a gain. It's the end of one of the lowest few hops, and others may end lower. In, Ga and Zn count as bonded to O within 2.65, 2.35 and 2.5 Å, and to H within 2.45, 2.2 and 2.25. A bond to O is broken or made if it passes that by 0.15 Å on both sides. Coordinates are in Å from the O, the vacant site, the H or the middle of two H.", "film's_making": "The film is modelled by 8 cubic, periodic and stoichiometric cells of 168 atoms, with no surface and no hydrogen of their own. A learned potential cooled each from a melt, at 10 K/ps from 1,900 to 700 K, at no pressure. r²SCAN relaxed the cells to zero pressure, though a cube keeps a shear stress of about 1 GPa, and aged them: it put a vacancy (neutral, and +2) or a proton at each O, or a hydride beside each metal atom, relaxed, undid that and relaxed again, and kept any form that was over 0.04 eV lower with no O–O or metal–metal bond. A wider search can still find lower ones. A sputtered or ALD film isn't made so, and its structure may differ.", "known_errors": "At 34 sites r²SCAN's search was repeated with twice the effort and another seed. Of their 60 forms, 49 kept their energy within 0.05 eV. Seven came out lower, by up to 0.4 eV (about 30% of r²SCAN's gap), and four higher, by up to 0.75. Forms in five compositions were relaxed again in cells eight times as large, in r²SCAN at the lower cutoff and with no new search. Some bare vacancies then gave their electrons to the band, and fell by 0.4 to 1.5 eV (30% of r²SCAN's gap or more), so the small cell can hold forms that a film wouldn't. They were all three neutral ones whose filled level lay within 0.3 eV of the conduction edge, three of 13 from there to 0.7, and seven of nine at +1 within 0.6, but none of 13 deeper forms. With electrons kept at the defect, 39 levels moved by 0.05 eV (root mean square; 4% of that gap), and 81 formation energies by 0.06, but 20 others, in which more than five atoms move over 0.5 Å, by 0.18 (15%). At the same structures, 16 r²SCAN levels differed in VASP by 0.04 eV, and 40 formation energies by 0.07 (root mean squares; 3 and 5% of the gap). From each method's conduction edge, 29 levels lay on average 0.57 eV higher in r²SCAN than in the RPA with G₀W₀'s edge, and 0.40 higher in HSE06 (19 and 14% of G₀W₀'s gap). DD-PBE0's and HISS's differed from the RPA's by 2 and 5% of it (root mean squares), though their gaps are 17% wider. Those tests were made before the hydroxyl was searched at −1. With about twice the starts its energy stayed within 0.05 eV at 17 of 24 sites, fell at six, by up to 0.3 eV (about 25% of r²SCAN's gap), and rose at one, by 0.4. A site then also starts from the whole cell's other minima, which lowered about one in eight, by a median of 0.3 eV and up to 1.2. Others may be missed by as much. In cells eight times as large, 20 forms with two electrons trapped beside one H were relaxed again too. Five of the nine whose filled level lay over r²SCAN's conduction edge or within 0.3 eV of it gave them to the band, but none of 11 deeper ones. With their electrons kept, their levels moved by 0.05 eV (root mean square; 3% of r²SCAN's gap). With the hydroxyl, 13 r²SCAN levels differed in VASP by 0.02 eV (2% of the gap), and 11 lay on average 0.57 eV over the RPA's, HSE06's 0.36 over, DD-PBE0's 0.04 under and HISS's 0.06 over (19, 12, 1 and 2% of G₀W₀'s gap). The correction for images puts its whole charge at the H, which by a model of two point charges lowers its level by about 0.02 eV.", "lab_check": "We found no measured thermodynamic level or formation energy of this defect in an amorphous film, so those and their trends with composition are unchecked. r²SCAN and HSE06 make H a shallow donor in crystalline ZnO, In₂O₃ and β-Ga₂O₃, as H or muonium is observed to be, while DD-PBE0 and HISS put its (+1/−1) level 0.3 eV under β-Ga₂O₃'s conduction edge. In dense amorphous InGaZnO₄ each method makes the lowest H⁺ stabler than the lowest H⁻ up to the conduction edge, in all eight cells, and in HSE06 no neutral atom was stable at any of 58 sites, as measured carriers and muons imply. A hydroxyl beside two trapped electrons, which was searched after that check, is stabler than the cell's lowest H⁺ at the edge in one of them in DD-PBE0 and HISS, and in none in r²SCAN or HSE06. With no bar set, H⁻'s filled level there (at the 50 or so sites where it stood out from the valence band) was on average 27% shallower in HSE06 than a measured state that grows with H but may be OH's, and 3 to 6% deeper in HISS and DD-PBE0. Five of hydrogen's harmonic wavenumbers in crystalline ZnO and In₂O₃ were 5.3% from measured ones in r²SCAN (root mean square, with the stretches' anharmonicity taken out), which just misses our bar of 5%. HSE06's gap of amorphous InGaZnO₄ is 21% under measured ones, and DD-PBE0's and HISS's are 8 to 9% over.", "cell": {"atoms": "In42 Ga14 Zn14 O98", "side_Å": 13.07, "film's_density_g/cm³": 6.27}, "site": "cell 5, site 117, an O that was chosen at random, apart from its cell's others", "cell's_gap_eV": {"r²SCAN": 1.24, "HSE06": 2.33, "DD-PBE0": 3.11, "HISS": 3.23, "HSE06, relaxed": 2.39}, "calculated_static_permittivity_in_the_correction": 13.9, "charges": [{"charge": "+1", "starting_structures": "56, of which 10 went to another place or bonding", "hydrogen_is": "a hydroxyl", "hydrogen": [{"nearest_O_Å": 0.973, "next_O_Å": 2.11, "between_those_O_Å": 2.71, "nearest_O's_metals": "Zn at 1.98 Å (4 O), In at 2.10 Å (5 O)", "Bader_charge_e": 0.6}], "from_the_chosen_site_Å": 4.04, "film's_change": {"furthest_move": "O by 0.54 Å", "move_over_0.5_Å": "1 O", "bonds_made": "1 In–O"}, "atoms_within_3.5_Å_xyz": "H 0.00 0.00 0.00; O -0.97 0.02 -0.04; O 0.95 -1.81 0.51; Zn -1.46 1.06 1.58; O 1.92 0.19 -1.50; In -1.65 0.23 -2.02; In 1.30 -1.86 -1.54; In -0.81 -2.10 1.66; O -0.09 2.39 1.50; O -0.75 -0.28 2.84; O -0.57 -1.65 -2.60; In 1.32 2.04 -2.37; O 2.25 0.56 2.53; O -0.20 3.12 -1.43; Ga 1.10 -0.68 3.23", "H's_wavenumbers_cm⁻¹": [3616, 1058, 587], "formation_energy_eV": {"r²SCAN": -1.28, "HSE06": -1.14, "DD-PBE0": -0.81, "HISS": -0.82, "HSE06, relaxed": -1.11}, "of_which_the_images'_correction_in_r²SCAN_eV": 0.1}, {"charge": "0", "searched_without": "any start from the hydroxyl beside trapped electrons, which with one electron may be a form too, and the lowest", "starting_structures": "2, of which 2 gave electrons to the conduction band", "no_form": "r²SCAN found none here, and the hybrids weren't tried."}, {"charge": "−1", "searched_as": "H⁻ on metal", "starting_structures": "45, of which 2 went to another place or bonding and 8 gave electrons to the conduction band", "hydrogen_is": "H on metal", "hydrogen": [{"nearest_O_Å": 2.126, "its_metals": "Zn at 1.61 Å (3 O), In at 1.86 Å (4 O)", "Bader_charge_e": -0.37}], "from_the_chosen_site_Å": 3.07, "film's_change": {"furthest_move": "O by 0.83 Å", "move_over_0.5_Å": "2 O, 1 In and 1 Zn", "bonds_broken": "2 In–O, 1 Ga–O and 1 Zn–O", "bonds_made": "1 In–O and 1 Ga–O"}, "atoms_within_3.5_Å_xyz": "H 0.00 0.00 0.00; Zn 0.58 0.12 -1.49; In 1.06 0.45 1.45; O -1.34 -1.59 0.42; O 1.83 1.61 -1.24; O -0.81 1.45 -2.20; O 2.28 -1.31 1.14; O 0.67 2.50 1.39; O -0.45 -0.12 2.90; In -2.01 2.09 -0.60; O -2.22 1.79 1.43; O 1.12 -0.87 -3.01; In -2.24 -1.31 2.24; In -3.00 -1.48 -0.92", "H's_wavenumbers_cm⁻¹": [1673, 1086, 478], "highest_filled_Kohn–Sham_level_with_over_8%_on_H,_where_near_or_over_the_valence_edge_eV": {"r²SCAN": -0.9, "HSE06": -1.82, "DD-PBE0": -2.59, "HISS": -2.63, "HSE06, relaxed": -1.88}, "formation_energy_eV": {"r²SCAN": 1.32, "HSE06": 1.08, "DD-PBE0": 0.73, "HISS": 0.57, "HSE06, relaxed": 1.04}, "of_which_the_images'_correction_in_r²SCAN_eV": 0.07, "a_lower_form_one_hop_away": {"hop": "from H on metal to a hydroxyl", "barrier_in_r²SCAN_eV": 0.24, "formation_energy_eV": {"r²SCAN": 0.99, "HSE06": 0.78, "DD-PBE0": 0.45, "HISS": 0.5, "HSE06, relaxed": 0.73}}, "to_add_for_a_free_energy_eV": {"for its H, against 0.05 bar of H₂": {"100 °C": 0.31}}}, {"charge": "−1", "searched_as": "a hydroxyl beside two trapped electrons", "starting_structures": "98, of which 4 went to another place or bonding, 55 gave electrons to the conduction band and 6 trapped their charge elsewhere in the film. The structure given was relaxed from a minimum of another search in this cell", "hydrogen_is": "a hydroxyl", "hydrogen": [{"nearest_O_Å": 0.987, "next_O_Å": 1.78, "between_those_O_Å": 2.7, "nearest_O's_metals": "In at 2.15 Å (5 O), In at 2.17 Å (5 O), In at 2.54 Å (4 O)", "Bader_charge_e": 0.6}], "trapped_electrons": {"of_the_highest_filled_level": "In with 4 O has 22% (and gains 0.70 e), Zn with 3 O has 16% (and gains 0.34 e)", "closest_of_those_metals": "In–Zn at 2.62 Å, against 3.21 in the perfect film"}, "from_the_chosen_site_Å": 1.15, "film's_change": {"furthest_move": "In by 0.99 Å", "move_over_0.5_Å": "2 In, 7 O, 1 Zn and 1 Ga", "bonds_broken": "3 In–O, 2 Ga–O and 1 Zn–O", "bonds_made": "2 In–O, 2 Ga–O and 1 Zn–O"}, "atoms_within_3.5_Å_xyz": "H 0.00 0.00 0.00; O -0.08 0.13 0.97; O 0.88 -0.56 -1.45; In 1.64 1.41 1.18; In -0.06 -2.41 0.98; O -2.05 1.75 -0.33; In -1.88 1.10 1.70; Zn -0.19 -2.25 -1.63; O 2.88 -0.25 0.49; In -0.15 0.46 -2.95; In -2.91 -0.30 -0.91; Ga 2.69 -0.92 -1.23; O -1.65 -0.99 -2.43; O -3.04 -0.60 1.14; O 0.28 3.24 1.12", "H's_wavenumbers_cm⁻¹": [3294, 1084, 824], "trapped_electrons'_Kohn–Sham_level_eV": {"r²SCAN": -0.24, "HSE06": -0.78, "DD-PBE0": -1.5, "HISS": -1.24, "HSE06, relaxed": -0.92}, "formation_energy_eV": {"r²SCAN": 0.72, "HSE06": 0.45, "DD-PBE0": 0.12, "HISS": 0.22, "HSE06, relaxed": 0.4}, "of_which_the_images'_correction_in_r²SCAN_eV": 0.04, "relaxed_at_+1,_in_r²SCAN_at_the_lower_cutoff": {"over_the_form_given_at_+1_eV": 0.63, "film's_furthest_atom_from_its_first_place_Å": 0.25}}], "level_(+1/−1)_from_the_conduction_edge_eV": {"r²SCAN": 1.0, "HSE06": 0.79, "DD-PBE0": 0.46, "HISS": 0.52, "HSE06, relaxed": 0.75}, "that_level_with_each_form_at_−1_eV": {"searched as H⁻ on metal": {"r²SCAN": 1.3, "HSE06": 1.11, "DD-PBE0": 0.77, "HISS": 0.7, "HSE06, relaxed": 1.08}, "searched as a hydroxyl beside two trapped electrons": {"r²SCAN": 1.0, "HSE06": 0.79, "DD-PBE0": 0.46, "HISS": 0.52, "HSE06, relaxed": 0.75}}, "that_level_with_the_lower_forms_one_hop_away_eV": {"r²SCAN": 1.0, "HSE06": 0.79, "DD-PBE0": 0.46, "HISS": 0.52, "HSE06, relaxed": 0.75}, "stable_charge_at_the_conduction_edge,_before_any_hop": {"r²SCAN": "+1", "HSE06": "+1", "DD-PBE0": "+1", "HISS": "+1", "HSE06, relaxed": "+1"}, "those_methods_agree_on_it": true, "notes": ["At charge +1, it settled outside the places or the bonding that were searched, and the values are for where it went.", "In the second form at −1, in r²SCAN, the highest filled level lies over the conduction edge or within 0.3 eV of it, so in a larger cell the band may take its electrons."], "note_on_the_runs": "A run of rough relaxations has up to four, with the time of all and the steps of the longest.", "run_times": ["rough r²SCAN relaxations of a search, in our DFT code, 33 runs (168 to 169 atoms): 42 to 692 s each on 8 vCPUs (AMD EPYC, Intel Xeon).", "relaxations with a learned potential, and not DFT, 2 runs (169 atoms): 7 to 9 s each on one shared H100.", "r²SCAN relaxation and single point, in our DFT code, 4 runs (168 to 169 atoms): 187 to 302 s each on 8 vCPUs (AMD EPYC).", "single points in HSE06, DD-PBE0, HISS, with the search for lower states, in our DFT code, 3 runs (168 to 169 atoms): 40 to 57 s each on one H200.", "HSE06 relaxation and single point, in our DFT code, 3 runs (168 to 169 atoms): 20 to 33 s each on one H200.", "r²SCAN force constants by finite differences, in our DFT code, 3 runs (169 atoms): 326 to 491 s each on 8 vCPUs (AMD EPYC).", "the molecule H₂ in each method, in our DFT code (2 atoms): 46 s on one H200.", "rough r²SCAN relaxations of a search, in our DFT code, 28 runs (168 to 169 atoms): 100 to 2,325 s each on 4 vCPUs (AMD EPYC, Intel Xeon).", "single points in HSE06, DD-PBE0, HISS, with the search for lower states, in our DFT code (169 atoms): 56 s on one H100.", "HSE06 relaxation and single point, in our DFT code (169 atoms): 25 s on one H100.", "single points in r²SCAN, HSE06, DD-PBE0, HISS, with the search for lower states, in our DFT code (168 atoms): 120 s on one H200.", "single points in HSE06, with the search for lower states, in our DFT code (168 atoms): 38 s on one H200."]}